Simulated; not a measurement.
{"formula": "YWN3", "space_group": "C2/c", "property": "effective masses", "method": {"name": "r²SCAN without spin–orbit coupling or phonons, as the bare bands' conductivity masses, averaged over each edge's carriers at 300 K", "program": "The DFT code and BoltzTraP2 26.3.1", "known_error": "In our tests against HSE06 with spin–orbit coupling, r²SCAN's mean masses were 8% off for the electrons of 12 semiconductors and 13% off for the holes of nine, which were mostly too light."}, "notes": ["A carrier's mass is the harmonic mean over directions.", "The distance to the next band is the least at one k-point, among the states within 0.1 eV of the edge.", "Spin–orbit coupling on its heavy atoms can change the masses markedly.", "Coordinates of k are in the reciprocal axes of the conventional cell.", "The remaining notes are on the crystal's structure and ground state.", "The gap in r²SCAN is typically 20 to 30% too narrow, by our tests."], "structure": {"cell": {"a": 10.995, "b": 9.486, "c": 6.237, "beta": 111.23}, "sites": [["Y", "4e", 0, 0.0893, 0.25], ["Y", "4e", 0, 0.7059, 0.25], ["W", "8f", 0.209, 0.4093, 0.2321], ["N", "8f", 0.1112, 0.1097, 0.6535], ["N", "8f", 0.1329, 0.2418, 0.154], ["N", "8f", 0.143, 0.501, 0.4436]], "relaxed_in": "r²SCAN", "starting_structure": "a calculated one from the Materials Project"}, "values": {"electron_mass_mₑ": 1.8, "electron_masses_by_direction_mₑ": {"at 22° from c": 1.2, "along b": 1.7, "at 22° from the normal to the bc plane": 4.0}, "electron_density_of_states_mass_mₑ": 4.5, "effective_density_of_conduction_states_at_300_K_per_cm3": 2.4e+20, "conduction_bottom_at": "near k = (0.12, 0, −0.41)", "distance_to_the_next_conduction_band_eV": 0.0, "hole_mass_mₑ": 1.1, "hole_masses_by_direction_mₑ": {"at 3° from c": 0.57, "at 3° from the normal to the bc plane": 1.9, "along b": 2.8}, "hole_density_of_states_mass_mₑ": 1.7, "effective_density_of_valence_states_at_300_K_per_cm3": 5.8e+19, "valence_top_at": "near k = (0, 0.12, 0)", "distance_to_the_next_valence_band_eV": 0.1}, "ground_state": {"method": "r²SCAN", "program": "dft", "energy_above_hull_meV_per_atom": 0, "magnetic_order": "none"}, "notes_on_the_results": {"notes": ["The conduction band comes within 0.02 eV of its bottom at a point near k = (0.06, 0.6, 0.01) too."]}, "run_times": {"this_property": ["r²SCAN single point with band energies, 5 runs (20 atoms, 36 k-points): from 11 s (bands at 54 k-points) to 39 s (bands at 320 k-points) on 16 vCPUs, summing to 1.9 min.", "r²SCAN single point with band energies, 2 runs (20 atoms, 36 k-points): 19 s (bands at 2 k-points) and 25 s (bands at 21 k-points) on 4 vCPUs (Intel Xeon).", "BoltzTraP2, band interpolation and Boltzmann transport (20 atoms, 9 bands, 582 irreducible k-points): 33 s on 4 vCPUs (AMD EPYC).", "Together these used 36 vCPU-minutes."]}}